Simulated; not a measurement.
{"formula": "SrMg3(CO3)4", "space_group": "R32", "property": "Bader charges", "method": {"name": "r²SCAN, with Bader's analysis of the density", "program": "our DFT code", "known_error": "In our tests on over 100 crystals, our DFT code's and VASP's mean charges of an element differed by 0.01 e in the median, and by about 0.3 e at most, in perchlorates, where our DFT code's match a calculation with all the electrons."}, "notes": ["A Bader charge is not an oxidation state: in a salt it's usually smaller, and in an alloy it also counts how the atoms share the space.", "Our own script averages the atoms' charges, and gives any maximum of the density on a bond between two like atoms of a non-metal or metalloid to those atoms.", "The remaining notes are on the crystal's structure and ground state.", "The gap in r²SCAN is typically 20 to 30% too narrow, by our tests."], "values": {"mean_charges_e": {"Sr": 1.68, "Mg": 1.79, "C": 2.39, "O": -1.38}, "mean_basin_volumes_Å3": {"Sr": 16.0, "Mg": 4.7, "C": 2.9, "O": 14.0}}, "structure": {"cell": {"a": 9.576, "c": 7.902}, "sites": [["Sr", "3a", 0, 0, 0], ["Mg", "9d", 0.5466, 0, 0], ["C", "3b", 0, 0, 0.5], ["C", "9e", 0.4517, 0, 0.5], ["O", "9e", 0.5874, 0, 0.5], ["O", "9e", 0.8654, 0, 0.5], ["O", "18f", 0.0124, 0.2131, 0.1899]], "relaxed_in": "r²SCAN", "starting_structure": "a calculated one from the Alexandria database"}, "ground_state": {"method": "r²SCAN", "program": "our DFT code", "energy_above_hull_meV_per_atom": 13, "magnetic_order": "none"}, "run_times": {"this_property": ["Our DFT code, r²SCAN single point with Bader charges (20 atoms, 176 k-points): 25 s on 4 vCPUs (AMD EPYC)."]}}